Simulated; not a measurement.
{"material": "amorphous Hf₀.₉Ca₀.₁O₁.₉ on Si", "family": "amorphous insulators on silicon, germanium and other cubic channels", "design": {"channel": "Si", "host": "Hf", "guest": "Ca", "share": 0.1, "nitrogen": 0}, "what": "one periodic stack of amorphous Hf₀.₉Ca₀.₁O₁.₉ and Si(001), with two interfaces", "formula": "Ca4Hf35O90Si88", "method": "A stack is periodic, with two abrupt interfaces on Si(001), and has no native oxide, interlayer, hydrogen or fixed charge. The insulator has just enough extra anions to take the electrons of the faces' cut bonds. The insulator was melted and quenched between the faces by the learned potential PET-MAD, with every mass set to 25 u, under restraints that keep the channel whole, its back bonds free of anions, the anions apart and the film unpolarised. Then r²SCAN relaxed it for up to about eight steps at one k-point, with the channel's inner planes held, and lined up the two sides by the potentials at their atoms. The insulator's edges are medians over 6 cells of the glass alone, which PET-MAD quenched and r²SCAN relaxed. They are from PBE0 with 1/ε∞ of exact exchange, in one snapshot of PET-MAD's zero-point and 300 K vibrations. The channel's edges are HSE06's at r²SCAN's lattice, with the valence edge raised as spin–orbit coupling raises r²SCAN's. The code is our DFT code, but for the channel's lattice and spin–orbit shift and the glass's ε∞, which are VASP's.", "check_against_measurements": {"summary": "This method failed its check, against internal photoemission from one group on 12 channels and photoemission from seven groups on silicon. Between channels, a change in the insulator's conduction edge over the channel's valence edge was 0.68 eV off (root mean square), where 0.5 was allowed and predicting no change gives 0.70. A change of insulator was 0.69 eV off for electrons, against 0.64, and 0.87 for holes, against 0.92. Without silica, both were about twice as far off as predicting no change. Against internal photoemission, the conduction edges of insulators other than silica lay 0.5 eV too low on silicon, on average, and 0.5 eV too high on germanium. Barriers for holes were 0.7 eV too high on average, and Al₂O₃'s and HfO₂'s on silicon 0.9 to 2.3 eV too high. Nine of the alloy channels weren't compared, SiGe among them. The channel's gap, which the barrier for electrons subtracts, is unchecked, as are the density, the permittivity and the bonds.", "properties": {}}, "caveats": ["The potential feels no long-range field, and it sets where the ions near the interface end up, and so the interface's dipole. Melting eight pairs again in r²SCAN moved their mean barriers by up to 0.7 eV, and the standard errors leave that out.", "A stack has a gap if r²SCAN gives it over 0.3 eV at its one k-point. The others are averaged in, and the mean is unsound if they are the majority.", "By our own rule, a cell is partly crystallised if its cations' strongest Bragg peak is over half a perfect crystal's. Glassy ones have 0.15 to 0.4 of it, and some lie between.", "The hybrid's gaps of these glasses can miss those of real films by about 2 eV either way. Silica's is 9.9 eV against a measured 8.9 (Afanas'ev and Stesmans, 2000)."], "against_photoemission": "This very pair wasn't compared. In the check's HfO₂ on Si, the insulator's conduction edge over the channel's valence edge is 0.65 eV below the median of 3 series of measurements (whose values span 0.1 eV), and the barrier for holes is 1.12 eV above the median of 6 series of measurements (whose values span 0.6 eV). In the check's Hf₀.₉Si₀.₁O₂ on Si, the insulator's conduction edge over the channel's valence edge is 0.25 eV below one group's measured value, and the barrier for holes is 0.63 eV above one group's measured value. This design may miss by another amount.", "this_stack": {"electron_barrier_ev": 1.761, "hole_barrier_ev": 3.36, "r2scan_gap_at_one_k_point_ev": 1.24}, "mean_of_all_stacks": {"electron_barrier_ev": 1.616, "hole_barrier_ev": 3.502, "percent_with_a_gap": 100.0}, "partly_crystallised": false, "strongest_bragg_peak_of_the_cations": 0.316, "mean_atom_of_the_channel_faces": {"bonds_to_insulator_anions": 2.0, "bonds_to_insulator_cations": 0.0, "bonds_along_the_face": 0.0, "share_with_under_four_bonds": 0.0}, "largest_force_left_ev_angstrom": 0.107, "quench_ps": 14.1, "structure_from_learned_potential": {"lattice_angstrom": [[10.88, 0.0, 0.0], [0.0, 10.88, 0.0], [0.0, 0.0, 30.097]], "sites_fractional": [["Si", 0.9842, 0.9812, 0.4566], ["Si", 0.2737, 0.2788, 0.4508], ["Si", 0.0075, 0.5124, 0.4455], ["Si", 0.2106, 0.717, 0.4599], ["Si", 0.5054, 0.0105, 0.4493], ["Si", 0.718, 0.2139, 0.4601], ["Si", 0.4859, 0.4756, 0.4543], ["Si", 0.7689, 0.7795, 0.4539], ["Si", 0.1307, 0.3803, 0.4036], ["Si", 0.3728, 0.1286, 0.4057], ["Si", 0.1235, 0.8699, 0.4103], ["Si", 0.3714, 0.6247, 0.4133], ["Si", 0.6253, 0.3654, 0.4103], ["Si", 0.8751, 0.1255, 0.4112], ["Si", 0.6239, 0.8757, 0.4064], ["Si", 0.8694, 0.6328, 0.4064], ["Si", 0.9996, 0.2489, 0.363], ["Si", 0.2462, 0.9979, 0.3632], ["Si", 0.9991, 0.7523, 0.3616], ["Si", 0.2568, 0.5056, 0.3612], ["Si", 0.5011, 0.2505, 0.3612], ["Si", 0.7517, 0.0018, 0.3625], ["Si", 0.4971, 0.7467, 0.3641], ["Si", 0.747, 0.498, 0.3638], ["Si", 0.125, 0.125, 0.3163], ["Si", 0.375, 0.375, 0.3163], ["Si", 0.125, 0.625, 0.3163], ["Si", 0.375, 0.875, 0.3163], ["Si", 0.625, 0.125, 0.3163], ["Si", 0.875, 0.375, 0.3163], ["Si", 0.625, 0.625, 0.3163], ["Si", 0.875, 0.875, 0.3163], ["Si", 0.0, 0.0, 0.2711], ["Si", 0.25, 0.25, 0.2711], ["Si", 0.0, 0.5, 0.2711], ["Si", 0.25, 0.75, 0.2711], ["Si", 0.5, 0.0, 0.2711], ["Si", 0.75, 0.25, 0.2711], ["Si", 0.5, 0.5, 0.2711], ["Si", 0.75, 0.75, 0.2711], ["Si", 0.125, 0.375, 0.2259], ["Si", 0.375, 0.125, 0.2259], ["Si", 0.125, 0.875, 0.2259], ["Si", 0.375, 0.625, 0.2259], ["Si", 0.625, 0.375, 0.2259], ["Si", 0.875, 0.125, 0.2259], ["Si", 0.625, 0.875, 0.2259], ["Si", 0.875, 0.625, 0.2259], ["Si", 0.0, 0.25, 0.1807], ["Si", 0.25, 0.0, 0.1807], ["Si", 0.0, 0.75, 0.1807], ["Si", 0.25, 0.5, 0.1807], ["Si", 0.5, 0.25, 0.1807], ["Si", 0.75, 0.0, 0.1807], ["Si", 0.5, 0.75, 0.1807], ["Si", 0.75, 0.5, 0.1807], ["Si", 0.125, 0.125, 0.1356], ["Si", 0.375, 0.375, 0.1356], ["Si", 0.125, 0.625, 0.1356], ["Si", 0.375, 0.875, 0.1356], ["Si", 0.625, 0.125, 0.1356], ["Si", 0.875, 0.375, 0.1356], ["Si", 0.625, 0.625, 0.1356], ["Si", 0.875, 0.875, 0.1356], ["Si", 0.0044, 0.9947, 0.0936], ["Si", 0.2484, 0.2488, 0.0868], ["Si", 0.0054, 0.4939, 0.0886], ["Si", 0.2548, 0.7447, 0.0899], ["Si", 0.4988, 0.9999, 0.0888], ["Si", 0.75, 0.2488, 0.0882], ["Si", 0.5086, 0.492, 0.0889], ["Si", 0.7511, 0.7485, 0.0932], ["Si", 0.1241, 0.3736, 0.0372], ["Si", 0.3692, 0.1137, 0.0403], ["Si", 0.1159, 0.8623, 0.0482], ["Si", 0.388, 0.6236, 0.0454], ["Si", 0.6258, 0.3636, 0.0375], ["Si", 0.8857, 0.1193, 0.0492], ["Si", 0.6264, 0.8668, 0.0476], ["Si", 0.8744, 0.6243, 0.0492], ["Si", 0.0221, 0.2044, 0.9964], ["Si", 0.2206, 0.9888, 0.0002], ["Si", 0.9701, 0.7632, 0.0003], ["Si", 0.277, 0.4964, 0.9981], ["Si", 0.4592, 0.2654, 0.9925], ["Si", 0.7749, 0.9749, 0.0095], ["Si", 0.538, 0.7214, 0.9987], ["Si", 0.7473, 0.5183, 0.0012], ["O", 0.1074, 0.6066, 0.471], ["O", 0.2339, 0.8909, 0.9589], ["O", 0.3742, 0.3797, 0.4751], ["Hf", 0.0601, 0.4916, 0.7285], ["O", 0.1333, 0.3267, 0.7409], ["O", 0.7964, 0.7005, 0.5788], ["O", 0.8094, 0.9931, 0.5633], ["O", 0.8816, 0.8482, 0.6812], ["Hf", 0.2435, 0.9688, 0.8482], ["O", 0.8965, 0.6307, 0.7167], ["O", 0.4927, 0.0325, 0.7576], ["O", 0.9333, 0.2117, 0.5748], ["Hf", 0.6046, 0.0153, 0.8158], ["O", 0.8446, 0.497, 0.9605], ["Hf", 0.8296, 0.6817, 0.6481], ["O", 0.0396, 0.0375, 0.5026], ["O", 0.3464, 0.006, 0.5849], ["O", 0.0224, 0.7014, 0.9528], ["O", 0.6653, 0.1851, 0.7889], ["O", 0.697, 0.4498, 0.8002], ["O", 0.9345, 0.1335, 0.7352], ["O", 0.8479, 0.2017, 0.87], ["O", 0.0888, 0.8843, 0.5866], ["O", 0.1825, 0.5052, 0.6768], ["O", 0.0959, 0.4032, 0.564], ["Hf", 0.8436, 0.244, 0.6939], ["O", 0.0625, 0.3891, 0.901], ["Hf", 0.9389, 0.8802, 0.8475], ["O", 0.7099, 0.0553, 0.9701], ["O", 0.2831, 0.7319, 0.6198], ["O", 0.8141, 0.4486, 0.5579], ["Hf", 0.0354, 0.1823, 0.8863], ["O", 0.3045, 0.5647, 0.8176], ["O", 0.5017, 0.7781, 0.9506], ["O", 0.2299, 0.772, 0.5088], ["O", 0.9913, 0.3233, 0.6613], ["O", 0.3684, 0.0349, 0.671], ["Hf", 0.9807, 0.0384, 0.5941], ["Hf", 0.2292, 0.9319, 0.6298], ["O", 0.1781, 0.6497, 0.7411], ["Hf", 0.7568, 0.0648, 0.9084], ["O", 0.7573, 0.2243, 0.5125], ["O", 0.7168, 0.7405, 0.5028], ["Ca", 0.2514, 0.9766, 0.5177], ["O", 0.1328, 0.1046, 0.9856], ["O", 0.7055, 0.5564, 0.6699], ["O", 0.3143, 0.5368, 0.5567], ["Hf", 0.7274, 0.9655, 0.6681], ["O", 0.6394, 0.6151, 0.9853], ["Hf", 0.8593, 0.8049, 0.7477], ["O", 0.0642, 0.0395, 0.8287], ["O", 0.5795, 0.6314, 0.8659], ["Hf", 0.5424, 0.2069, 0.733], ["O", 0.4336, 0.5597, 0.6565], ["Hf", 0.2857, 0.6593, 0.6847], ["O", 0.6822, 0.8117, 0.6344], ["O", 0.3382, 0.8125, 0.8802], ["Hf", 0.7425, 0.5097, 0.7359], ["Hf", 0.9426, 0.4026, 0.6028], ["O", 0.3224, 0.3466, 0.8512], ["O", 0.7986, 0.9252, 0.8042], ["Hf", 0.714, 0.2989, 0.8405], ["O", 0.6648, 0.3515, 0.7099], ["Hf", 0.5924, 0.3971, 0.6438], ["O", 0.2095, 0.8517, 0.6902], ["Hf", 0.737, 0.1773, 0.5793], ["O", 0.2517, 0.5875, 0.9558], ["Ca", 0.9844, 0.2503, 0.5041], ["O", 0.0626, 0.5263, 0.7967], ["O", 0.3157, 0.2646, 0.5986], ["Hf", 0.1618, 0.4357, 0.8451], ["Hf", 0.0754, 0.1726, 0.7726], ["O", 0.6207, 0.1457, 0.8701], ["Hf", 0.3238, 0.9496, 0.7319], ["O", 0.4243, 0.0442, 0.8458], ["O", 0.9581, 0.214, 0.9481], ["O", 0.5376, 0.8348, 0.814], ["O", 0.8752, 0.7039, 0.8709], ["O", 0.877, 0.8793, 0.4664], ["Hf", 0.2646, 0.3632, 0.5486], ["O", 0.0663, 0.279, 0.8284], ["O", 0.6186, 0.0346, 0.6105], ["Hf", 0.687, 0.8469, 0.5681], ["O", 0.6593, 0.9221, 0.8817], ["Hf", 0.4585, 0.4583, 0.8103], ["O", 0.7446, 0.6768, 0.778], ["O", 0.4442, 0.3242, 0.769], ["O", 0.4358, 0.9575, 0.4908], ["O", 0.9311, 0.4274, 0.4777], ["O", 0.6111, 0.1105, 0.4634], ["Hf", 0.4303, 0.6296, 0.5938], ["Ca", 0.1996, 0.2775, 0.6683], ["Hf", 0.6951, 0.5702, 0.5406], ["O", 0.2235, 0.0884, 0.7528], ["O", 0.3682, 0.3834, 0.9831], ["O", 0.2273, 0.1301, 0.8865], ["O", 0.5818, 0.514, 0.5898], ["Hf", 0.5204, 0.7955, 0.8856], ["O", 0.4703, 0.2075, 0.9427], ["Hf", 0.5578, 0.7505, 0.7569], ["O", 0.1225, 0.6075, 0.8753], ["Hf", 0.9556, 0.5403, 0.9109], ["O", 0.5343, 0.5712, 0.76], ["O", 0.5704, 0.2615, 0.5912], ["O", 0.7658, 0.3149, 0.6307], ["Hf", 0.2003, 0.7385, 0.9226], ["O", 0.0018, 0.7903, 0.7899], ["O", 0.886, 0.3965, 0.7356], ["O", 0.9245, 0.9962, 0.8991], ["O", 0.966, 0.5802, 0.6225], ["Hf", 0.4482, 0.1316, 0.6181], ["O", 0.6849, 0.1206, 0.6995], ["O", 0.4149, 0.7766, 0.7191], ["Hf", 0.7432, 0.602, 0.8414], ["O", 0.1174, 0.8358, 0.8683], ["O", 0.262, 0.8617, 0.792], ["Ca", 0.1252, 0.672, 0.5659], ["O", 0.1222, 0.0838, 0.6337], ["O", 0.6822, 0.8592, 0.7254], ["Hf", 0.1661, 0.6956, 0.8052], ["O", 0.857, 0.0831, 0.6429], ["O", 0.5463, 0.3578, 0.8602], ["O", 0.8687, 0.8709, 0.987], ["O", 0.2121, 0.2375, 0.4992], ["O", 0.4714, 0.2644, 0.6711], ["O", 0.8239, 0.4606, 0.871], ["O", 0.5356, 0.7468, 0.5616], ["Hf", 0.4216, 0.2097, 0.8798], ["O", 0.5707, 0.5187, 0.4952]]}, "structure_after_r2scan": {"lattice_angstrom": [[10.88, 0.0, 0.0], [0.0, 10.88, 0.0], [0.0, 0.0, 30.097]], "sites_fractional": [["Si", 0.9792, 0.9833, 0.4588], ["Si", 0.2703, 0.2787, 0.4505], ["Si", 0.9925, 0.5304, 0.4505], ["Si", 0.2118, 0.7228, 0.459], ["Si", 0.5031, 0.0152, 0.4476], ["Si", 0.7158, 0.2118, 0.4567], ["Si", 0.4876, 0.4751, 0.4539], ["Si", 0.7689, 0.7805, 0.4502], ["Si", 0.1171, 0.383, 0.409], ["Si", 0.3705, 0.1328, 0.4045], ["Si", 0.1217, 0.8745, 0.4115], ["Si", 0.3705, 0.6253, 0.4143], ["Si", 0.6234, 0.3651, 0.409], ["Si", 0.8732, 0.1237, 0.4108], ["Si", 0.6208, 0.878, 0.4059], ["Si", 0.8684, 0.6376, 0.4031], ["Si", 0.9983, 0.249, 0.3635], ["Si", 0.2456, 0.9985, 0.363], ["Si", 0.0022, 0.7559, 0.3607], ["Si", 0.2511, 0.5034, 0.3635], ["Si", 0.5006, 0.2506, 0.36], ["Si", 0.7507, 0.0003, 0.3618], ["Si", 0.4959, 0.7459, 0.3637], ["Si", 0.7462, 0.4974, 0.3627], ["Si", 0.125, 0.125, 0.3163], ["Si", 0.375, 0.375, 0.3163], ["Si", 0.125, 0.625, 0.3163], ["Si", 0.375, 0.875, 0.3163], ["Si", 0.625, 0.125, 0.3163], ["Si", 0.875, 0.375, 0.3163], ["Si", 0.625, 0.625, 0.3163], ["Si", 0.875, 0.875, 0.3163], ["Si", 0.0, 0.0, 0.2711], ["Si", 0.25, 0.25, 0.2711], ["Si", 0.0, 0.5, 0.2711], ["Si", 0.25, 0.75, 0.2711], ["Si", 0.5, 0.0, 0.2711], ["Si", 0.75, 0.25, 0.2711], ["Si", 0.5, 0.5, 0.2711], ["Si", 0.75, 0.75, 0.2711], ["Si", 0.125, 0.375, 0.2259], ["Si", 0.375, 0.125, 0.2259], ["Si", 0.125, 0.875, 0.2259], ["Si", 0.375, 0.625, 0.2259], ["Si", 0.625, 0.375, 0.2259], ["Si", 0.875, 0.125, 0.2259], ["Si", 0.625, 0.875, 0.2259], ["Si", 0.875, 0.625, 0.2259], ["Si", 0.0, 0.25, 0.1807], ["Si", 0.25, 0.0, 0.1807], ["Si", 0.0, 0.75, 0.1807], ["Si", 0.25, 0.5, 0.1807], ["Si", 0.5, 0.25, 0.1807], ["Si", 0.75, 0.0, 0.1807], ["Si", 0.5, 0.75, 0.1807], ["Si", 0.75, 0.5, 0.1807], ["Si", 0.125, 0.125, 0.1356], ["Si", 0.375, 0.375, 0.1356], ["Si", 0.125, 0.625, 0.1356], ["Si", 0.375, 0.875, 0.1356], ["Si", 0.625, 0.125, 0.1356], ["Si", 0.875, 0.375, 0.1356], ["Si", 0.625, 0.625, 0.1356], ["Si", 0.875, 0.875, 0.1356], ["Si", 0.0039, 0.9957, 0.0932], ["Si", 0.2487, 0.2499, 0.0862], ["Si", 0.0052, 0.4952, 0.0885], ["Si", 0.2549, 0.7459, 0.0897], ["Si", 0.4991, 0.0013, 0.0885], ["Si", 0.7497, 0.25, 0.088], ["Si", 0.508, 0.4942, 0.0881], ["Si", 0.7505, 0.75, 0.0926], ["Si", 0.1256, 0.3785, 0.0361], ["Si", 0.3724, 0.1178, 0.0392], ["Si", 0.1188, 0.8653, 0.0475], ["Si", 0.3898, 0.6292, 0.0441], ["Si", 0.6277, 0.3671, 0.0363], ["Si", 0.887, 0.1234, 0.0485], ["Si", 0.6274, 0.8707, 0.0464], ["Si", 0.8778, 0.6283, 0.0488], ["Si", 0.0254, 0.2091, 0.9963], ["Si", 0.2235, 0.9935, 0.9999], ["Si", 0.9732, 0.7683, 0.9997], ["Si", 0.2789, 0.5039, 0.9965], ["Si", 0.4607, 0.2721, 0.9917], ["Si", 0.7775, 0.9789, 0.0089], ["Si", 0.5418, 0.7252, 0.997], ["Si", 0.7512, 0.5231, 0.0009], ["O", 0.1036, 0.6168, 0.4721], ["O", 0.2369, 0.8988, 0.9576], ["O", 0.3722, 0.3808, 0.4748], ["Hf", 0.0801, 0.4958, 0.7256], ["O", 0.1564, 0.3282, 0.7381], ["O", 0.8058, 0.6787, 0.5719], ["O", 0.8015, 0.9973, 0.5606], ["O", 0.8984, 0.8484, 0.6774], ["Hf", 0.2482, 0.9835, 0.8393], ["O", 0.915, 0.6318, 0.7129], ["O", 0.5066, 0.0401, 0.7535], ["O", 0.9425, 0.2146, 0.5707], ["Hf", 0.6123, 0.024, 0.8138], ["O", 0.8489, 0.5018, 0.9601], ["Hf", 0.845, 0.6833, 0.6433], ["O", 0.0296, 0.0392, 0.5065], ["O", 0.358, 0.0112, 0.5857], ["O", 0.0251, 0.7107, 0.9514], ["O", 0.6757, 0.1943, 0.788], ["O", 0.7196, 0.4549, 0.7967], ["O", 0.9657, 0.1337, 0.7318], ["O", 0.8528, 0.2102, 0.8696], ["O", 0.0961, 0.8817, 0.5846], ["O", 0.199, 0.5102, 0.6731], ["O", 0.1034, 0.4078, 0.5583], ["Hf", 0.8619, 0.2399, 0.6925], ["O", 0.063, 0.3962, 0.8993], ["Hf", 0.9446, 0.8886, 0.8441], ["O", 0.7132, 0.0576, 0.9688], ["O", 0.2948, 0.7389, 0.618], ["O", 0.8082, 0.408, 0.5636], ["Hf", 0.0384, 0.1903, 0.8849], ["O", 0.3079, 0.5696, 0.8173], ["O", 0.5069, 0.781, 0.9482], ["O", 0.2353, 0.7775, 0.5079], ["O", 0.0102, 0.32, 0.6579], ["O", 0.3555, 0.0639, 0.6722], ["Hf", 0.9862, 0.0365, 0.5849], ["Hf", 0.2333, 0.9409, 0.628], ["O", 0.1944, 0.6522, 0.7383], ["Hf", 0.7601, 0.0715, 0.9073], ["O", 0.7674, 0.2313, 0.5072], ["O", 0.7181, 0.7259, 0.4977], ["Ca", 0.2565, 0.9807, 0.5187], ["O", 0.1367, 0.1102, 0.9856], ["O", 0.723, 0.5596, 0.6666], ["O", 0.3261, 0.5422, 0.5551], ["Hf", 0.741, 0.9719, 0.6631], ["O", 0.6437, 0.6192, 0.9842], ["Hf", 0.8716, 0.809, 0.7429], ["O", 0.06, 0.05, 0.8276], ["O", 0.5865, 0.6399, 0.8628], ["Hf", 0.5611, 0.2168, 0.7308], ["O", 0.451, 0.5722, 0.6533], ["Hf", 0.3015, 0.6667, 0.6814], ["O", 0.7133, 0.817, 0.6258], ["O", 0.3442, 0.8206, 0.8777], ["Hf", 0.7652, 0.5104, 0.733], ["Hf", 0.9596, 0.398, 0.6015], ["O", 0.3253, 0.3503, 0.8486], ["O", 0.8045, 0.9307, 0.8004], ["Hf", 0.7209, 0.3091, 0.8398], ["O", 0.679, 0.3589, 0.7089], ["Hf", 0.6097, 0.4066, 0.6396], ["O", 0.2204, 0.8632, 0.6892], ["Hf", 0.7454, 0.192, 0.5768], ["O", 0.254, 0.596, 0.954], ["Ca", 0.9819, 0.271, 0.5013], ["O", 0.073, 0.5299, 0.7935], ["O", 0.3254, 0.2747, 0.5959], ["Hf", 0.1659, 0.4447, 0.8441], ["Hf", 0.0948, 0.1812, 0.7728], ["O", 0.626, 0.1564, 0.869], ["Hf", 0.3366, 0.9559, 0.7307], ["O", 0.4331, 0.0525, 0.8429], ["O", 0.964, 0.2166, 0.9472], ["O", 0.5475, 0.8431, 0.8105], ["O", 0.8801, 0.711, 0.8677], ["O", 0.8726, 0.8795, 0.4688], ["Hf", 0.2755, 0.3694, 0.5452], ["O", 0.0693, 0.2886, 0.8262], ["O", 0.6249, 0.0586, 0.6165], ["Hf", 0.7037, 0.8328, 0.5588], ["O", 0.6625, 0.9308, 0.8793], ["Hf", 0.4599, 0.464, 0.8084], ["O", 0.7568, 0.6806, 0.7734], ["O", 0.456, 0.3297, 0.7664], ["O", 0.4301, 0.9575, 0.4875], ["O", 0.8988, 0.4818, 0.4891], ["O", 0.6072, 0.1128, 0.4656], ["Hf", 0.4486, 0.6388, 0.5899], ["Ca", 0.2156, 0.2802, 0.6643], ["Hf", 0.7302, 0.5424, 0.5315], ["O", 0.2471, 0.0791, 0.7721], ["O", 0.3696, 0.3901, 0.9816], ["O", 0.2322, 0.1357, 0.8827], ["O", 0.5992, 0.5258, 0.585], ["Hf", 0.5246, 0.8025, 0.8831], ["O", 0.4735, 0.2156, 0.9413], ["Hf", 0.5706, 0.757, 0.7543], ["O", 0.1251, 0.6152, 0.8738], ["Hf", 0.9576, 0.5491, 0.91], ["O", 0.5374, 0.5809, 0.7618], ["O", 0.5783, 0.2747, 0.5868], ["O", 0.7755, 0.3073, 0.6334], ["Hf", 0.205, 0.7495, 0.9199], ["O", 0.0112, 0.7975, 0.7863], ["O", 0.9067, 0.396, 0.7315], ["O", 0.9243, 0.9985, 0.897], ["O", 0.979, 0.5781, 0.618], ["Hf", 0.457, 0.1429, 0.6172], ["O", 0.711, 0.1209, 0.7019], ["O", 0.4297, 0.7907, 0.7152], ["Hf", 0.7494, 0.6099, 0.8379], ["O", 0.1259, 0.845, 0.8626], ["O", 0.279, 0.8542, 0.7882], ["Ca", 0.1398, 0.6718, 0.5644], ["O", 0.1267, 0.0904, 0.6241], ["O", 0.6944, 0.8573, 0.7189], ["Hf", 0.1744, 0.7027, 0.803], ["O", 0.8741, 0.0815, 0.6388], ["O", 0.5515, 0.3683, 0.8575], ["O", 0.8711, 0.8749, 0.9867], ["O", 0.2142, 0.233, 0.4991], ["O", 0.4908, 0.2739, 0.6685], ["O", 0.8238, 0.4709, 0.8711], ["O", 0.5341, 0.7799, 0.5634], ["Hf", 0.4269, 0.2161, 0.878], ["O", 0.578, 0.5091, 0.4947]]}, "definitions": "The barrier for holes is the channel's valence edge less the insulator's, and that for electrons is the insulator's conduction edge less the channel's. By our own rule, the glass's valence edge passes over one filled level for every 20 anions, which in oxides usually puts it 0.2 to 0.7 eV under the highest, and with nitrogen can put it further. Its conduction edge passes over up to as many empty levels that are spread over fewer than ten atoms.", "run_times": ["r²SCAN and HSE06 on the channel's crystal in our DFT code (8 atoms): 26 s on 16 vCPUs (Intel Xeon).", "melt, quench and vibrations of the glass with PET-MAD, 6 runs (99 atoms): 1,165 to 2,119 s each on 4 vCPUs (AMD EPYC, Intel Xeon).", "r²SCAN relaxation of the glass in our DFT code, 6 runs (99 atoms): 106 to 568 s each on 16 vCPUs (AMD EPYC, Intel Xeon).", "levels of the glass in our DFT code, once with HSE06 and twice with dielectric-dependent PBE0, 6 runs (99 atoms): 459 to 1,024 s each on 16 vCPUs (AMD EPYC, Intel Xeon).", "melt and quench of the insulator on the channel with PET-MAD, 10 runs (217 atoms): 577 to 1,484 s each on 16 vCPUs (AMD EPYC, Intel Xeon).", "r²SCAN relaxation of the stack in our DFT code, 10 runs (217 atoms): 171 to 624 s each on 16 vCPUs (AMD EPYC, Intel Xeon)."]}